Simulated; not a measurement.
{"step": "Al(C2H5)3Cl* + NiCl* → Al(C2H5)2Cl* + Ni(C2H5)Cl*", "face": "NiAl(100)", "about": "Part of a network of reactions for the thermal atomic layer deposition of NiAl on itself. The slab was cut from the crystal at rev-vdW-DF2's lattice (a = 2.881 Å), and is 8.6 Å thick, with its lowest 57% of atoms held and Al outermost. In rev-vdW-DF2 its surface energy is 26% above that of the lowest face that was tried, (110), at chemical potentials midway between those of the film's equilibria with its two neighbouring solids. In rev-vdW-DF2's tests of this slab with Cl, CO and an adatom, a finer k-mesh than the energies' moved an energy of adsorption by up to 0.02 eV (1.4%), a wider cell (where the site was the same) by 0.007 eV (0.4%), and more held layers by 0.03 eV (1.9%), where the percentages are of those energies' mean size.", "method": "Plane-wave PAW DFT in our DFT code. rev-vdW-DF2 made the structures and vibrations, from starts that learned potentials proposed, and r²SCAN+rVV10, optB88-vdW and RPBE are single points on those structures. optB88-vdW is close kin to rev-vdW-DF2, so their agreement shows little, and RPBE has no dispersion, so it binds large fragments too weakly. A star marks what is adsorbed. Each fragment is alone in its cell on a clean face, where a film that grows is crowded and rough. Energies are electronic, with no zero-point energy unless they say so. The slab is Al72Ni54, with its lowest 72 atoms held, in a cell of 1.49 nm² by 30 Å, with a dipole correction. Its k-mesh is 2×2 shifted for structures and 3×3 shifted for energies, which are extrapolated from a Gaussian smearing of 0.2 eV. Each energy had a search for lower electronic states. rev-vdW-DF2's also tested for a magnet, and the other methods have spin only where it found one. Wavenumbers are with the slab held still, so by the reduced mass the stretch of a bond to one of its atoms is too low, by up to about half where that atom is much the lighter. Reactants and products are each at their lowest found, and apart, from runs that aren't among those timed here. Atoms count as bonded within 1.22 times the sum of their covalent radii plus 0.1 Å, and hollows of different stacking aren't told apart.", "search": "The learned potential PET-MAD began 36 scans and 80 guesses with the bonds half made, and refined the lowest, which it also tried at 24 other places. Another learned potential climbed from 32 copies of the lowest tops. DFT tried 2 of the lowest paths, and a lower one may exist. Moves between sites and conformers are taken to be faster than the step. One calculator jumped between all these structures, which is the likely cause of any warning on its trajectory's energy.", "known_errors": ["Against 15 barriers of small molecules on Ru, Rh, Ir and NiAl, derived from measurements (three are those of functionals that match molecular beams, one of them RPBE), the mean absolute error was 0.41 eV (46% of the mean size) in rev-vdW-DF2, 0.50 (55%) in r²SCAN+rVV10, 0.35 (39%) in optB88-vdW and 0.16 (18%) in RPBE. On average rev-vdW-DF2 put the 7 from the gas 0.56 eV (77%) too low, the 5 splittings on the surface 0.29 eV (31%) too low and the 3 recombinations 0.28 eV (22%) too high. In rev-vdW-DF2, 29 differences between them of over 0.2 eV (0.87 on average) were 58% off, and 86% had the right sign. So rev-vdW-DF2 missed our pass mark (0.2 eV and 25%, with differences under 50% off and 85% right in sign). RPBE met it. Trends between faces are barely tested. No measured case had a halogen, a precursor or a large ligand, or was on Mo or a silicide.", "In all 26 whole reactions that were checked against tabulated enthalpies (of metal halides, carbonyls and RuO₄), all four methods put the way from the gaseous precursor to the film too far uphill, by a mean 1.6 to 1.9 eV a molecule (47% to 57% of the mean size). Their spread doesn't show this error, and how it's shared among the steps is unknown.", "A random 162 steps were searched again on PET-MAD alone, about three times as hard and from another seed. In rev-vdW-DF2 its top was over 0.1 eV lower (about 14% of a typical barrier) in 24, and that much higher in 11. Only 10 of the lower ones were converged saddles that lead to the products, and those were at most 0.5 eV lower.", "As a test of the program alone, VASP made r²SCAN+rVV10 single points on the same structures for 1099 steps of smaller fragments without spin. Its barriers differed from our DFT code's by a mean 0.004 eV (0.6% of their mean size), and by at most 0.03."], "outcome": "The top is a saddle that was converged on DFT's forces, with a negative curvature along its mode. DFT relaxations from its two sides gave the structures before and after it. Those could stop at 0.05 eV/Å, so either may be a shelf and no true minimum. It's the highest point of a path of several stages, not all of which DFT followed.", "top_above_the_reactants_eV": {"rev-vdW-DF2": 0.55, "r²SCAN+rVV10": 0.45, "optB88-vdW": 0.62, "RPBE": 0.76, "range": "0.31 eV, 52% of their mean size (0.17 eV without RPBE)"}, "reaction_energy_eV": {"rev-vdW-DF2": -0.75, "r²SCAN+rVV10": -0.88, "optB88-vdW": -0.66, "RPBE": -0.54, "range": "0.34 eV, 48% of their mean size (0.22 eV without RPBE)", "signs": "agree"}, "rates": {"about": "By transition-state theory, at kT/h over the highest in free energy of the top and the two sides, with no tunnelling, diffusion or count of equivalent paths. Where two fragments meet, a constant is per site, and is to be multiplied by both coverages. The adsorbate's atoms vibrate harmonically on a rigid slab, with imaginary modes and those under 50 cm⁻¹ raised to that, which understates the entropy of what is loosely bound.", "°C": [200, 300, 400], "forward": {"rev-vdW-DF2_zero_point_change_to_the_top_eV": -0.03, "rev-vdW-DF2_prefactor_over_the_top_at_300_°C_per_s": "1.7e+12", "log10_rate_constant_per_s": {"rev-vdW-DF2": [6.7, 7.7, 8.4], "r²SCAN+rVV10": [7.8, 8.6, 9.1], "optB88-vdW": [5.9, 7.0, 7.8], "RPBE": [4.4, 5.8, 6.8], "range": [3.4, 2.8, 2.3], "range_without_RPBE": [1.9, 1.6, 1.3]}}, "backward": {"rev-vdW-DF2_zero_point_change_to_the_top_eV": 0.01, "rev-vdW-DF2_prefactor_over_the_top_at_300_°C_per_s": "8.0e+12", "log10_rate_constant_per_s": {"rev-vdW-DF2": [-1.0, 1.4, 3.1], "r²SCAN+rVV10": [-1.3, 1.2, 2.9], "optB88-vdW": [-0.8, 1.6, 3.3], "RPBE": [-1.0, 1.5, 3.2], "range": [0.5, 0.4, 0.4], "range_without_RPBE": [0.5, 0.4, 0.4]}}}, "in_rev-vdW-DF2": {"apart": {"Al(C2H5)3Cl*": "C to 1 Al; Cl to 1 Al", "NiCl*": "Ni to 4 Al and 1 Ni; Cl to 1 Al", "Al(C2H5)2Cl*": "Al to 2 Al; C to 1 Al; Cl to 1 Al", "Ni(C2H5)Cl*": "Ni to 4 Al and 1 Ni; C to 1 Al; Cl to 1 Al"}, "along_the_path": {"before": {"eV_against_the_top_on_the_structures_mesh": -0.04, "parting_Al1–C9_Å": 2.55, "forming_C9–Ni24_Å": 2.22, "bonded": "C to 1 Al; Cl to 1 Al (×2); Ni to 4 Al and 1 Ni"}, "top": {"eV_against_the_top_on_the_structures_mesh": 0.0, "parting_Al1–C9_Å": 2.94, "forming_C9–Ni24_Å": 2.11, "bonded": "C to 1 Al; Cl to 1 Al (×2); Ni to 4 Al and 1 Ni"}, "after": {"eV_against_the_top_on_the_structures_mesh": -1.14, "parting_Al1–C9_Å": 3.88, "forming_C9–Ni24_Å": 2.08, "bonded": "Al to 2 Al; C to 1 Al (×2); Cl to 1 Al (×2); Ni to 4 Al and 1 Ni"}}, "at_the_top": {"bonds_to_the_slab_Å": {"C9–Al(s)": [2.21], "Cl23–Al(s)": [2.42], "Ni24–Al(s)": [2.37, 2.39, 2.42, 2.49], "Ni24–Ni(s)": [2.69], "Cl25–Al(s)": [2.29]}, "own_bonds_Å": {"Al1–C2": 1.96, "C2–C5": 1.53, "C9–C12": 1.54, "C12–H14": 1.15, "Al1–C16": 1.96, "C16–C19": 1.53, "Al1–Cl23": 2.28, "C9–Ni24": 2.11, "C12–Ni24": 2.29, "Ni24–Cl25": 2.41}, "bader_charge_e": -2.56, "bader_charges_e": {"Al1": 2.14, "C2": -0.67, "C5": 0.03, "C9": -0.55, "C12": -0.02, "C16": -0.7, "C19": 0.03, "Cl23": -0.91, "Ni24": -0.99, "Cl25": -0.76}, "work_function_eV": {"clean": 4.24, "with_it": 3.73}, "d_band_centre_of_the_bonded_atoms_when_clean_eV": -1.97, "largest_move_of_a_slab_atom_Å": 0.13, "wavenumbers_cm-1": "43i 26 39 43 61 70 79 83 89 98 111 116 121 128 165 170 179 194 206 216 232 236 251 256 273 282 340 427 516 570 601 648 722 887 888 898 905 934 939 970 989 994 1059 1148 1170 1178 1203 1212 1355 1363 1365 1369 1377 1387 1391 1439 1441 1454 1456 1490 2481 2817 2875 2892 2920 2922 2922 2941 2949 2959 2974 2981 2982 2993 3023", "structure_Å": "Al1 0.00 0.00 3.49; C2 -0.37 1.44 4.77; H3 0.35 1.26 5.59; H4 -1.37 1.28 5.21; C5 -0.22 2.89 4.28; H6 -0.93 3.13 3.47; H7 -0.39 3.62 5.09; H8 0.79 3.08 3.88; C9 -2.57 0.75 2.27; H10 -2.27 -0.26 2.59; H11 -1.68 1.41 2.14; C12 -3.54 1.42 3.26; H13 -3.27 2.47 3.44; H14 -4.63 1.48 2.92; H15 -3.59 0.87 4.21; C16 -0.06 -1.94 3.79; H17 0.64 -2.07 4.64; H18 0.42 -2.46 2.94; C19 -1.42 -2.56 4.12; H20 -1.32 -3.62 4.41; H21 -1.92 -2.04 4.95; H22 -2.10 -2.53 3.25; Cl23 1.92 0.63 2.44; Ni24 -4.44 0.62 1.31; Cl25 -4.78 -1.55 2.29; Al(s) -2.43 0.59 0.07; Al(s) 1.62 0.57 0.05; Ni(s) -4.47 0.54 -1.39; Al(s) -6.51 0.63 0.05; Al(s) -4.52 2.61 -0.02; Al(s) -4.50 -1.51 0.02"}}, "notes": ["Whatever has over nine atoms other than H is in a wider cell than the rest. Each energy is taken against its own cell's clean slab."], "run_times": ["a search for a fragment's poses with the learned potential PET-MAD (149 atoms): 1,458 s on 16 vCPUs (AMD EPYC).", "a search for a step's saddles with the learned potential PET-MAD (151 atoms): 6,946 s on 16 vCPUs (AMD EPYC).", "rev-vdW-DF2 search for a saddle and its ends in our DFT code, with the learned potential PET-MAD choosing the steps, 2 runs (151 atoms): 8,211 to 11,645 s each on 16 vCPUs (AMD EPYC, Intel Xeon).", "rev-vdW-DF2 relaxation of a slab in our DFT code (126 atoms): 69 s on 16 vCPUs (Intel Xeon).", "rev-vdW-DF2 single point on a slab in our DFT code, with a search for lower electronic states, 3 runs (126 to 151 atoms): 56 to 1,028 s each on 16 vCPUs (AMD EPYC, Intel Xeon).", "r²SCAN+rVV10 single point on a slab in our DFT code, with a search for lower electronic states, 2 runs (126 to 151 atoms): 351 s each on 16 vCPUs (AMD EPYC).", "optB88-vdW single point on a slab in our DFT code, with a search for lower electronic states, 2 runs (126 to 151 atoms): 95 to 435 s each on 16 vCPUs (AMD EPYC, Intel Xeon).", "RPBE single point on a slab in our DFT code, with a search for lower electronic states, 2 runs (126 to 151 atoms): 76 to 77 s each on 16 vCPUs (AMD EPYC).", "searches for saddles and their ends with a learned potential, and not DFT (151 atoms): 34 s on one shared H100.", "rev-vdW-DF2 relaxation of a held top in our DFT code, with the learned potential PET-MAD choosing the steps (151 atoms): 159 s on 16 vCPUs (Intel Xeon).", "rev-vdW-DF2 force constants of an adsorbate by finite differences in our DFT code, 5 runs (151 atoms): 561 to 1,930 s each on 16 vCPUs (AMD EPYC, Intel Xeon)."]}